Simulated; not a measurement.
{"formula": "KSrPSe4", "space_group": "P2_1/m", "property": "spin–orbit splittings at the band edges", "method": {"name": "r²SCAN with spin–orbit coupling", "program": "dft", "known_error": "In our tests on 11 semiconductors with no atom heavier than tellurium, r²SCAN's split-off energies were typically 5% under the measured ones (in Carrier and Wei, arXiv:cond-mat/0403409), while its gaps are usually too narrow, and its spin splittings have had only one test against measurement (Sakano et al., arXiv:1205.3005)."}, "notes": ["The bands, and so the gap, were made self-consistent with spin–orbit coupling, with no atom moved.", "The crystal has an inversion, which with time reversal keeps every level twofold, so no band's spins are split.", "Coordinates of k are in the reciprocal axes of the conventional cell.", "The remaining notes are on the crystal's structure and ground state.", "The gap in r²SCAN+rVV10 is typically 20 to 30% too narrow, by our tests."], "structure": {"cell": {"a": 6.904, "b": 6.951, "c": 8.912, "beta": 107.52}, "sites": [["K", "2e", 0.276, 0.25, 0.0695], ["Sr", "2e", 0.2318, 0.25, 0.5501], ["P", "2e", 0.7991, 0.25, 0.6983], ["Se", "2e", 0.6023, 0.25, 0.8514], ["Se", "2e", 0.6282, 0.25, 0.4443], ["Se", "4f", 0.0023, -0.0018, 0.7466]], "relaxed_in": "r²SCAN+rVV10", "starting_structure": "a calculated one, made by putting other elements into a structure from the Materials Project or the Crystallography Open Database and relaxing it with the learned potential PET-OMat"}, "values": {"r²SCAN_gap_without_the_coupling_eV": 1.91, "r²SCAN_gap_with_the_coupling_eV": 1.91, "valence_top_at": "zone-boundary point k = (0.5, 0, 0)", "conduction_bottom_at": "zone-boundary point k = (0.5, 0, 0)", "valence_spin_splitting_meV": 0, "valence_spin_splitting_coefficient_α_eV_Å": 0, "conduction_spin_splitting_meV": 0, "conduction_spin_splitting_coefficient_α_eV_Å": 0}, "ground_state": {"method": "r²SCAN+rVV10", "program": "dft", "energy_above_hull_meV_per_atom": 0, "magnetic_order": "none"}, "notes_on_the_results": {"notes": ["Without the coupling, neither edge is a threefold level that lies clear of the other bands, so no split-off energy is given."]}, "run_times": {"this_property": ["r²SCAN single point, 2 runs (14 atoms): 25 s (24 k-points) and 28 s (96 k-points) on 4 vCPUs (Intel Xeon).", "r²SCAN single point with band energies (14 atoms, 24 k-points, bands at 76 k-points): 23 s on 16 vCPUs (Intel Xeon).", "r²SCAN single point with band energies, 2 runs (14 atoms, 24 k-points): 27 s (bands at 18 k-points) and 33 s (bands at 11 k-points) on 4 vCPUs (Intel Xeon).", "r²SCAN+SOC single point with band energies (14 atoms, 24 k-points, with a search for the band edges over many further k-points): 26 s on 16 vCPUs (Intel Xeon).", "Together these used 21 vCPU-minutes."]}}